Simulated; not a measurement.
{"formula": "MgZnTe2", "space_group": "P-4m2", "property": "point defect", "of": {"defect": "Al on Zn's site"}, "method": {"name": "r²SCAN+rVV10 supercell at one k-point, searched from several starting structures in PBEsol, corrected for its size, and set against HSE06's band edges", "program": "VASP 6.6.1, with our DFT code for the band edges and the permittivity, and pydefect 0.10.1 for the correction"}, "notes": ["Charges from +1 to −1 were calculated, in a supercell of 48 atoms whose images lie 11.7 Å apart. There, at one mean-value k-point, away from Γ, VASP relaxed eleven defect structures with PBEsol, and then, with r²SCAN+rVV10, the best at each charge that the defect held. A relaxation stops, often at its first step in the second functional, once it is predicted to gain under 4 meV more in the first or 8 meV in the second, and that gain is counted. One that runs out of steps may have up to 50 meV left. The size correction (after Kumagai and Oba) uses a static permittivity of 8.6 to 8.8 by axis.", "The remaining notes are on the crystal's structure and ground state.", "The gap in r²SCAN+rVV10 is typically 20 to 30% too narrow, by our tests.", "With spin–orbit coupling a gap in r²SCAN+rVV10 is usually too narrow, so it needn't be nearer the real one than the gap without."], "caution": "Some of these results are doubtful; see the notes after them.", "structure": {"cell": {"a": 4.409, "c": 6.319}, "sites": [["Mg", "1a", 0, 0, 0], ["Zn", "1c", 0.5, 0.5, 0.5], ["Te", "2g", 0, 0.5, 0.2651]], "relaxed_in": "r²SCAN+rVV10", "starting_structure": "a calculated one, made by putting other elements into a structure from the Materials Project or the Crystallography Open Database and relaxing it with the learned potential PET-OMat"}, "values": {"host_band_gap_eV": 2.54, "stable_charges": [1, -1], "further_charges_may_be_stable": true, "transition_levels": [{"charges": "+1/-1", "above_valence_band_eV": 2.36, "below_conduction_band_eV": 0.18}], "formation_energy_with_fermi_level_at_valence_band_top_eV": {"+1": -1.21, "-1": 3.52}, "formation_energy_with_fermi_level_in_mid_gap_eV": 0.07, "growth_for_these_energies": {"favours_the_defect": "most", "chemical_potentials_from_elements_at_0_K_eV": {"Al": 0.0, "Zn": -0.14}, "in_equilibrium_with": ["the phases into which the crystal would decompose, in its place", "elemental Al", "solid ZnTe from the Materials Project", "solid ZnAl₂Te₄ from the Materials Project"]}}, "ground_state": {"method": "r²SCAN+rVV10", "program": "our DFT code", "energy_above_hull_meV_per_atom": 21, "magnetic_order": "none"}, "notes_on_the_results": {"notes": ["Aligned by the mean electrostatic potential, HSE06's valence-band top lies 0.27 eV below r²SCAN+rVV10's, and its conduction-band bottom 0.17 eV above r²SCAN+rVV10's, whose gap is 2.11 eV with the supercell's settings. These values leave out spin–orbit coupling, which narrows the ground state's gap by 0.26 eV. Unless it is said below, a deep level stays put while those edges move, so its depth changes by that edge's shift.", "The level (+1/−1) takes more than one electron at once, but there the charge 0 lies 0.02 eV higher with its electron self-trapped (and its self-interaction taken out), so near that a negative U isn't shown.", "At a charge of +1, it has 4 Te at 2.66 Å, where Zn had 4 Te at 2.66 Å. At a charge of −1, it has 3 Te at 2.74 to 2.83 Å, 2 Mg at 2.97 Å and 1 Zn at 3.24 Å, where Zn had 4 Te at 2.66 Å (of which 1 Te is now 4.36 Å away), and lies 1.9 Å off the site.", "These energies put the crystal 21 meV per atom above its competing phases of other formulas, which is within the functional's error, so it is taken as level with them, which narrows the chemical potentials' range or fixes them.", "The following capture's numbers are only for information, and aren't settled, since one of its two states is never stable. At a charge of 0 the defect can capture a hole from the valence-band top, which frees 2.38 eV. The atoms then move, by 3.4 amu^½ Å in mass-weighted distance, and give 0.34 eV to phonons, so the emission peaks at 2.04 eV. Of that relaxation, 0.07 eV is the correction for the cell's size, mostly for the ions' polarisation beyond it. The motion and its forces are only those within the cell. By the forces that set off that motion, the phonons' mean energy is 20 meV, and so the Huang–Rhys factor is 17. That makes the band 0.20 eV wide at half its height in the cold, and 0.32 eV at 300 K. The two states' parabolas cross 3.0 eV up, which is the classical barrier to capture without light. Any error in HSE06's gap passes into these energies. This capture is at the level (+1/0), 2.38 eV above the valence-band top and 0.16 eV below the conduction-band bottom. That isn't among the levels above, since the state at a charge of 0 misses being stable by 0.02 eV where it comes nearest. In that state the electron traps itself. 27% of its orbital is on one Al, with 39% in all on four Te nearby. The Al's 4 bonds to Te, of 2.66 Å, lengthen by 0.09 Å.", "With the Fermi level at the valence-band top, the formation energy is 1.18 eV at a charge of 0. By these runs that charge is never stable.", "With the Fermi level less than 1.21 eV above the valence-band top its energy is below zero, so it would form until it had pushed the Fermi level back.", "Only the nearest neighbours are listed, so longer bonds may be left out. HSE06 often makes so wide a gap too narrow, by a few tenths of an eV or, in the widest, by over 2 eV, so levels may lie further from one edge or both than is given, and one just inside the true gap may be missed. The edges' error also passes into the formation energies of charged states, and of those with a shallow or localised carrier.", "The remaining notes are on the crystal's structure and ground state.", "Another structure of this formula, one from Alexandria in space group I-42d, lies 6 meV per atom below the crystal."], "on_the_method": {"known_error": "Twenty donors' levels were 0.15 eV from measured ones on average, but the seven deeper than 0.1 eV were 0.4 off and the worst 1.4; formation energies were 0.5 eV off for Schottky and Frenkel pairs, nearly all in halides, and a like calculation of neutral oxygen vacancies was 0.8 eV off."}}, "run_times": {"this_property": ["Our DFT code, r²SCAN single point, 2 runs (4 atoms): 5 s (72 k-points) and 7 s (294 k-points) on 4 vCPUs (AMD EPYC).", "Our DFT code, r²SCAN single point with band energies, 2 runs (4 atoms, 72 k-points): 5 s (bands at 10 k-points) and 9 s (bands at 63 k-points) on 4 vCPUs (AMD EPYC).", "Our DFT code, HSE06 single point with band energies (4 atoms, 72 k-points, bands at 2 k-points): 29 s on 16 vCPUs (AMD EPYC).", "Our DFT code, r²SCAN single point with band energies (4 atoms, 245 k-points, bands at 4 k-points): 4 s on 4 vCPUs (Intel Xeon 6975P-C).", "Our DFT code, r²SCAN DFPT Γ-point phonons, permittivity and Born charges with their ground state (4 atoms, 108 k-points, 256-point k-mesh for the density and further k-points of its own for the field's response): 42 s on 4 vCPUs (Intel Xeon 6975P-C).", "pydefect, finite-size charge corrections, 14 runs: 2 to 3 s each on 4 vCPUs (AMD EPYC), summing to 37 s.", "Its runs, timed or not, include those on the perfect crystal, and any on an element, but not those behind its hull of competing phases."]}}